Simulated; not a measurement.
{"formula": "Rb5Li6B11O22", "space_group": "C2", "property": "the band gap in LAK, TASK, mTASK or HLE17, semilocal stand-ins for a hybrid", "method": {"name": "a meta-GGA made for gaps, starting from the crystal as relaxed in r²SCAN", "program": "VASP 6.6.1", "settings": {"functional": "HLE17"}, "run_in": "HLE17", "in_general": "Each meta-GGA is self-consistent on the ground state's structure and magnetic order, without spin–orbit coupling. Against measured gaps, our mean signed errors for s–p semiconductors and for insulators over 4.5 eV were: TASK +0.1 and −0.5 eV, mTASK +0.4 and +0.5, LAK −0.2 and −2.4, HLE17 −0.3 and −1.7, and r²SCAN −0.6 and −2.5. All were low for oxides with empty d shells, and TASK averaged −0.7 in oxides and fluorides. VASP gives the levels, and our own scripts find the band edges. Any check in GPAW calls Libxc through a wrapper of our own for LAK and HLE17, and makes some of its PAW files afresh.", "caveats": ["HLE17's authors scaled its exchange and correlation empirically, partly to match semiconductors' measured band gaps, and this crystal may have been among those used."]}, "structure": {"cell": {"a": 11.636, "b": 7.111, "c": 13.756, "beta": 106.98}, "sites": [["Rb", "2a", 0, 0, 0], ["Rb", "4c", 0.1795, 0.145, 0.7873], ["Rb", "4c", 0.2019, 0.3383, 0.4112], ["Li", "4c", 0.0805, 0.5249, 0.5946], ["Li", "4c", 0.2084, 0.3115, 0.046], ["Li", "4c", 0.2254, 0.6758, 0.7678], ["B", "2b", 0, 0.1488, 0.5], ["B", "4c", 0.0053, 0.8547, 0.4093], ["B", "4c", 0.0127, 0.7161, 0.7654], ["B", "4c", 0.0485, 0.4173, 0.164], ["B", "4c", 0.1457, 0.5602, 0.9257], ["B", "4c", 0.1572, 0.9091, 0.3162], ["O", "2b", 0, 0.3376, 0.5], ["O", "2b", 0, 0.7477, 0.5], ["O", "4c", 0.0462, 0.0453, 0.5892], ["O", "4c", 0.0517, 0.5333, 0.2454], ["O", "4c", 0.0629, 0.4119, 0.9144], ["O", "4c", 0.0633, 0.75, 0.6813], ["O", "4c", 0.07, 0.8637, 0.2253], ["O", "4c", 0.1181, 0.7105, 0.8587], ["O", "4c", 0.1305, 0.8771, 0.4067], ["O", "4c", 0.1408, 0.3125, 0.1587], ["O", "4c", 0.2362, 0.4805, 0.6831], ["O", "4c", 0.2504, 0.0558, 0.0012]], "relaxed_in": "r²SCAN", "starting_structure": "a measured one from the Crystallography Open Database"}, "values": {"band_gap_in_HLE17_in_eV": 6.2, "excess_of_the_least_direct_gap_over_the_band_gap_in_HLE17_in_eV": 0.12}, "notes_on_the_results": {"notes": ["Band gap in HLE17, by VASP, on the structure that r²SCAN gave: 6.20 eV, indirect, from a point near k = (0.98, 0.31, −0.13) to Γ. The least direct gap is 6.32 eV, at Γ. Here k is in the reciprocal axes of the conventional cell.", "Band gap in r²SCAN itself, by our DFT code in the ground state: 4.99 eV, indirect, from a point near k = (0, 0.67, 0) to Γ."]}, "run_times": {"this_calculation": ["VASP, HLE17 ground state and band-edge search (44 atoms, 24 k-points): 20 min on 16 vCPUs (AMD EPYC)."]}}